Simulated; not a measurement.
{"formula": "Ca3Pd2Ag2", "space_group": "Cmmm", "property": "Bader charges", "method": {"name": "r²SCAN, with Bader's analysis of the density", "program": "our DFT code", "known_error": "In our tests on over 100 crystals, our DFT code's and VASP's mean charges of an element differed by 0.01 e in the median, and by about 0.3 e at most, in perchlorates, where our DFT code's match a calculation with all the electrons."}, "notes": ["A Bader charge is not an oxidation state: in a salt it's usually smaller, and in an alloy it also counts how the atoms share the space.", "Our own script averages the atoms' charges, and gives any maximum of the density on a bond between two like atoms of a non-metal or metalloid to those atoms.", "Electrons between the atoms, as in an electride, count as an atom's unless the density has a maximum there."], "values": {"mean_charges_e": {"Ca": 1.35, "Pd": -1.02, "Ag": -1.01}, "mean_basin_volumes_Å3": {"Ca": 14.7, "Pd": 25.7, "Ag": 33.5}}, "structure": {"cell": {"a": 4.075, "b": 20.718, "c": 3.848}, "sites": [["Ca", "2a", 0, 0, 0], ["Ca", "4i", 0, 0.173, 0], ["Pd", "4j", 0, 0.2938, 0.5], ["Ag", "4j", 0, 0.4266, 0.5]], "relaxed_in": "r²SCAN", "starting_structure": "a calculated one from the Alexandria database"}, "ground_state": {"method": "r²SCAN", "program": "our DFT code", "energy_above_hull_meV_per_atom": 71, "magnetic_order": "none"}, "run_times": {"this_property": ["Our DFT code, r²SCAN single point with Bader charges (7 atoms, 528 k-points): 21 s on 4 vCPUs (AMD EPYC)."]}}